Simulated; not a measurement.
{"formula": "CsKFeCl4", "space_group": "P2_1", "property": "Bader charges", "method": {"name": "r²SCAN+U+rVV10 (U = 2.5 eV on Fe), with Bader's analysis of the density", "program": "our DFT code", "known_error": "In our tests on over 100 crystals, our DFT code's and VASP's mean charges of an element differed by 0.01 e in the median, and by about 0.3 e at most, in perchlorates, where our DFT code's match a calculation with all the electrons."}, "notes": ["A Bader charge is not an oxidation state: in a salt it's usually smaller, and in an alloy it also counts how the atoms share the space.", "Our own script averages the atoms' charges, and gives any maximum of the density on a bond between two like atoms of a non-metal or metalloid to those atoms.", "The remaining notes are on the crystal's structure and ground state.", "In our tests on five chlorides and bromides, the gap in r²SCAN with a U was up to 1.5 eV too narrow.", "r²SCAN+U+rVV10 can choose the wrong magnetic order, or give one to a crystal that really has none.", "With a U, an order of the d orbitals can distort a crystal far more than it really does."], "caution": "The crystal's structure or ground state is in some doubt; see the notes after the results.", "structure": {"cell": {"a": 6.321, "b": 7.211, "c": 9.426, "beta": 104.04}, "sites": [["Cs", "2a", 0.2449, 0, 0.405], ["K", "2a", 0.3373, 0.4906, 0.0276], ["Fe", "2a", 0.1132, 0.0153, 0.7872], ["Cl", "2a", 0.1689, 0.0491, 0.0389], ["Cl", "2a", 0.239, 0.5008, 0.3473], ["Cl", "2a", 0.2854, 0.7467, 0.7444], ["Cl", "2a", 0.3017, 0.2681, 0.7324]], "relaxed_in": "r²SCAN+U+rVV10 (U = 2.5 eV on Fe)", "starting_structure": "a calculated one from the Alexandria database"}, "values": {"mean_charges_e": {"Cs": 0.88, "K": 0.86, "Fe": 1.28, "Cl": -0.76}, "mean_basin_volumes_Å3": {"Cs": 38.2, "K": 21.1, "Fe": 12.9, "Cl": 34.0}}, "ground_state": {"method": "r²SCAN+U+rVV10", "program": "our DFT code", "energy_above_hull_meV_per_atom": 44, "magnetic_order": "antiferromagnetic"}, "notes_on_the_results": {"notes": ["The remaining notes are on the crystal's structure and ground state.", "The crystal's relaxation moved far from the starting structure.", "The crystal's relaxation began in space group P2_1/m with 14 atoms in the primitive cell, and didn't keep that symmetry."]}, "run_times": {"this_property": ["Our DFT code, r²SCAN+U+rVV10 single point with Bader charges (14 atoms, 90 k-points, spin-polarised): 1.9 min on 16 vCPUs (Intel Xeon)."]}}